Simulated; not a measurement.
{"formula": "HfZrO4", "space_group": "P4/nbm", "property": "surface energy and band edges", "of": {"face": "(1 0 0)", "termination": "2 O, with HfZr at 1.12 Å beneath it as cut"}, "method": {"name": "r²SCAN on a slab, with HSE06 for the band edges that are marked so", "program": "dft", "known_error": "In our tests on ten faces, ionisation energies were on average 0.4 eV off in HSE06 and 0.8 in r²SCAN, and up to 1.1 and 1.7 too low (MgO), and seven faces' affinities 0.3 and 0.4 eV off on average, and up to 0.9 and 1.2; the surface energy is untested."}, "notes": ["The band edges are the crystal's own, and leave out the face's states in the gap.", "The cut breaks 15.4 Hf–O (2.20 Å) and 15.4 Zr–O (2.41 Å) bonds per nm², for the two new faces together.", "The slab is bare and stoichiometric. A learned potential (PET-OMat) chose its cut and starting positions, from which r²SCAN relaxed it, with its middle held. A reconstruction may have been missed.", "The values leave out spin–orbit coupling.", "The remaining notes are on the crystal's structure and ground state.", "The gap in r²SCAN is typically 20 to 30% too narrow, by our tests."], "caution": "The crystal's structure or ground state is in some doubt; see the notes after the results.", "values": {"surface_energy_J_per_m2": 1.62, "ionisation_energy_eV": 8.24, "electron_affinity_eV": 3.83, "ionisation_energy_hse06_eV": 8.99, "electron_affinity_hse06_eV": 3.49, "gap_at_face_eV": 3.69, "filled_surface_states_above_valence_top_eV": 0.72, "tensile_surface_stress_averaged_over_directions_N_per_m": 3.9, "outer_atoms_move_out_from_slab_middle_A": {"O": -0.11}}, "structure": {"origin_choice": 2, "cell": {"a": 5.111, "c": 5.081}, "sites": [["Hf", "2a", 0.25, 0.25, 0], ["Zr", "2d", 0.75, 0.25, 0.5], ["O", "8m", 0.0308, 0.9692, 0.243]], "relaxed_in": "r²SCAN", "starting_structure": "a calculated one from the Alexandria database", "slab": {"atoms": 36, "thickness_A": 15.3, "surface_cell": {"a": 5.08, "b": 5.11, "gamma": 90.0}}}, "ground_state": {"method": "r²SCAN", "program": "dft", "energy_above_hull_meV_per_atom": 49, "magnetic_order": "none"}, "notes_on_the_results": {"notes": ["The remaining notes are on the crystal's structure and ground state.", "Another structure of this formula, one from the Materials Project in space group I4_1md, lies 11 meV per atom below the crystal."]}, "run_times": {"this_property": ["The learned potential PET-OMat, first guess at the structure, which DFT may not use (12 atoms): 7 s on 4 vCPUs (Intel Xeon).", "The learned potential PET-OMat, screening and relaxations of candidate slabs, 3 runs (at most 128 atoms): from 48 s (1 face) to 5.5 min (12 faces) on 16 vCPUs, summing to 7.5 min.", "r²SCAN relaxation in a fixed cell, 6 runs (cell with vacuum): from 19 s (24 atoms, 16 k-points, 5 steps) to 93 s (96 atoms, 6 k-points, 9 steps) on 16 vCPUs (Intel Xeon), summing to 4.4 min.", "r²SCAN single point, 5 runs (cell with vacuum): from 11 s (48 atoms, 9 k-points) to 77 s (96 atoms, 9 k-points) on 16 vCPUs (Intel Xeon), summing to 2.6 min.", "r²SCAN single point, 7 runs: from 9 s (12 atoms, 81 k-points) to 76 s (36 atoms, 16 k-points, cell with vacuum) on 4 vCPUs (Intel Xeon), summing to 3.0 min.", "r²SCAN single point with band energies, 3 runs (cell with vacuum): from 40 s (36 atoms, 16 k-points, bands at 38 k-points) to 2.1 min (96 atoms, 9 k-points, bands at 20 k-points) on 16 vCPUs (Intel Xeon), summing to 3.7 min.", "r²SCAN single point with band energies, 2 runs (12 atoms, bands at 1 k-point): 5 s (36 k-points) and 6 s (54 k-points) on 4 vCPUs (Intel Xeon).", "HSE06 single point with band energies (12 atoms, 36 k-points, bands at 4 k-points): 17 s on 16 vCPUs (Intel Xeon).", "HSE06 single point, 3 runs (cell with vacuum): from 39 s (24 atoms, 9 k-points) to 1.9 min (60 atoms, 4 k-points) on 16 vCPUs (Intel Xeon), summing to 3.7 min.", "Together these used 6.1 vCPU-hours.", "These runs were for 3 cuts of its faces together."]}}